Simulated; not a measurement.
{"formula": "MgZnSeS", "space_group": "R3m", "property": "point defect", "of": {"defect": "Al on Zn's site"}, "method": {"name": "HSE06 supercell at one k-point, with the atoms held where r²SCAN left them after a search in PBEsol, and corrected for its size", "program": "VASP 6.6.1, with our DFT code for the band gap and the permittivities, and pydefect 0.10.1 for the correction"}, "notes": ["Charges from +1 to −1 were calculated, in a supercell of 48 atoms whose images lie 10.6 Å apart. There, at one mean-value k-point, away from Γ, VASP relaxed twelve defect structures with PBEsol, and then, with r²SCAN, the best at each charge that the defect held. A relaxation stops, often at its first step in the second functional, once it is predicted to gain under 4 meV more in the first or 8 meV in the second, and that gain is counted. One that runs out of steps may have up to 50 meV left. The size correction (after Kumagai and Oba) uses a static permittivity of 7.6 to 7.9 by axis.", "Only the nearest neighbours are listed, so longer bonds may be left out.", "The remaining notes are on the crystal's structure and ground state.", "The gap in r²SCAN is typically 20 to 30% too narrow, by our tests."], "caution": "Some of these results are doubtful; see the notes after them.", "values": {"host_band_gap_eV": 3.02, "stable_charges": [1, 0], "transition_levels": [{"charges": "+1/0", "above_valence_band_eV": 2.98, "below_conduction_band_eV": 0.04, "kind": "shallow donor"}]}, "structure": {"cell": {"a": 4.011, "c": 19.619}, "sites": [["Mg", "3a", 0, 0, 0], ["Zn", "3a", 0, 0, 0.4923], ["Se", "3a", 0, 0, 0.8683], ["S", "3a", 0, 0, 0.3731]], "relaxed_in": "r²SCAN", "starting_structure": "a calculated one from the Alexandria database"}, "ground_state": {"method": "r²SCAN", "program": "our DFT code", "energy_above_hull_meV_per_atom": 26, "magnetic_order": "none"}, "notes_on_the_results": {"notes": ["VASP then ran HSE06 on two of the defect's structures and on the perfect cell, with the atoms held. Those are the states that were stable in r²SCAN or might become so, and the hybrid hasn't tested any other charge. The valence-band top is the perfect cell's highest level, moved by r²SCAN's step from its k-point to the true top, and the gap of 3.0 eV is HSE06's by our DFT code.", "As the Fermi level rises through the gap, the defect's charge goes from +1 to 0. (+1/0) is shallow: no deeper state of its electron was found, and a hydrogen-like model with a calculated band mass of 0.19 free-electron masses binds it by roughly 0.042 eV. No negative state was found to be stable in the gap.", "Counting from the valence-band top, the study from r²SCAN's energies, in the same gap, has (+1/0) shallow, about 0.042 eV from the conduction-band bottom by a hydrogen-like model.", "At a charge of +1, it has 1 S at 2.27 Å and 3 Se at 2.40 Å, where Zn had 1 S at 2.34 Å and 3 Se at 2.46 Å.", "In HSE06 some of the charge is in a band at a charge of 0, so that state is left out.", "These further numbers aren't settled. A state at a charge of 0 isn't counted, since some of the charge is in a band. If it is counted, then by HSE06's own states, at +1 and 0, (+1/0) lies 0.51 eV inside the conduction band. The energy of so spread an electron depends on the cell. At its one k-point, the perfect crystal's lowest empty level lies 0.95 eV above the conduction-band bottom, and the electron gains up to 0.12 eV by exchange with itself.", "A shallow level's depth isn't the hybrid's own, since the model takes its mass and permittivity from the study in r²SCAN. HSE06 often makes so wide a gap too narrow, by a few tenths of an eV or, in the widest, by over 2 eV, so levels may lie further from one edge or both than is given, and one just inside the true gap may be missed."], "on_the_method": {"known_error": "Twenty donors' levels were 0.13 eV from measured ones on average, but the eight deeper than 0.1 eV were 0.3 off and the worst 1.2."}}, "run_times": {"this_property": ["Our DFT code, r²SCAN single point (4 atoms, 108 k-points): 4 s on 4 vCPUs (AMD EPYC).", "Our DFT code, HSE06 single point (4 atoms, 108 k-points): 11 s on 16 vCPUs (AMD EPYC).", "Our DFT code, r²SCAN single point with band energies (4 atoms, 196 k-points, bands at 4 k-points): 5 s on 4 vCPUs (AMD EPYC).", "Our DFT code, r²SCAN DFPT Γ-point phonons, permittivity and Born charges with their ground state (4 atoms, 196 k-points, further k-points of its own for the field's response): 27 s on 4 vCPUs (AMD EPYC).", "pydefect, finite-size charge corrections, 15 runs: 2 to 3 s each on 4 vCPUs (AMD EPYC), summing to 36 s.", "Its runs, timed or not, include those on the perfect crystal, and the semilocal search for the defect's structures."]}}